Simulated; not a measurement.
{"formula": "OsTe2", "space_group": "Pnnm", "property": "point defect", "of": {"defect": "F on Te's site"}, "method": {"name": "r²SCAN supercell at one k-point, searched from several starting structures in PBEsol, corrected for its size, and set against HSE06's band edges", "program": "VASP 6.6.1, with our DFT code for the band edges and the permittivity, and pydefect 0.10.1 for the correction"}, "notes": ["Charges from +1 to −3 were calculated, in a supercell of 48 atoms whose images lie 10.6 Å apart. There, at one mean-value k-point, away from Γ, VASP relaxed 22 defect structures with PBEsol, and then, with r²SCAN, the best at each charge that the defect held. A relaxation stops, often at its first step in the second functional, once it is predicted to gain under 4 meV more in the first or 8 meV in the second, and that gain is counted. One that runs out of steps may have up to 50 meV left. The size correction (after Kumagai and Oba) uses a static permittivity of 18 to 27 by axis.", "F₂ is taken as no richer than at 1000 K and 1 bar, and all else is at 0 K."], "caution": "Some of these results are doubtful; see the notes after them.", "values": {"host_band_gap_eV": 1.12, "stable_charges": [1, 0, -1], "further_charges_may_be_stable": true, "transition_levels": [{"charges": "+1/0", "above_valence_band_eV": 0.37, "below_conduction_band_eV": 0.75}, {"charges": "0/-1", "above_valence_band_eV": 0.57, "below_conduction_band_eV": 0.56}], "formation_energy_with_fermi_level_at_valence_band_top_eV": {"+1": 2.77, "0": 3.14, "-1": 3.7}, "formation_energy_with_fermi_level_in_mid_gap_eV": 3.14, "growth_for_these_energies": {"favours_the_defect": "most", "chemical_potentials_from_elements_at_0_K_eV": {"F": -2.73, "Te": -0.22}, "in_equilibrium_with": ["elemental Os", "solid TeF₄ from the Materials Project"]}, "unpaired_electrons": {"+1": 0, "0": 1, "-1": 0}, "capture_of_a_carrier": {"charge_before": -1, "captures": "hole", "zero_phonon_line_eV": 0.57, "relaxation_energy_eV": 0.25, "mean_phonon_energy_meV": 19, "huang_rhys_factor": 13.1, "classical_barrier_to_nonradiative_capture_eV": 0.1, "emission_peak_if_radiative_eV": 0.32, "emission_width_at_300_K_eV": 0.27}}, "structure": {"cell": {"a": 5.32, "b": 6.436, "c": 4.072}, "sites": [["Os", "2a", 0, 0, 0], ["Te", "4g", 0.2224, 0.367, 0]], "relaxed_in": "r²SCAN", "starting_structure": "a calculated one from the Materials Cloud three-dimensional crystals database, as copied in the data set Massive Atomic Diversity"}, "ground_state": {"method": "r²SCAN", "program": "our DFT code", "energy_above_hull_meV_per_atom": 0, "magnetic_order": "none"}, "notes_on_the_results": {"notes": ["Aligned by the mean electrostatic potential, HSE06's valence-band top lies 0.30 eV below r²SCAN's, and its conduction-band bottom 0.07 eV above r²SCAN's, whose gap is 0.75 eV with the supercell's settings. These values leave out spin–orbit coupling, which narrows the ground state's gap by 0.03 eV. Unless it is said below, a deep level stays put while those edges move, so its depth changes by that edge's shift.", "At a charge of +1, it has 1 Os at 2.16 Å, where Te had 3 Os at 2.65 Å and 1 Te at 2.92 Å (of which 2 Os are now 2.92 to 3.08 Å away and 1 Te is now 3.21 Å away), and lies 0.5 Å off the site. At a charge of 0, with one unpaired electron and 80% of the atoms' spin on one Te and three Os, it has 1 Os at 2.13 Å, where Te had 3 Os at 2.65 Å and 1 Te at 2.92 Å (of which 2 Os are now 3.01 Å away and 1 Te is now 3.13 Å away), and lies 0.6 Å off the site. At a charge of −1, it has 1 Os at 2.14 Å, where Te had 3 Os at 2.65 Å and 1 Te at 2.92 Å (of which 2 Os are now 2.93 to 2.97 Å away and 1 Te is now 3.17 Å away), and lies 0.6 Å off the site.", "At a charge of −1 the defect can capture a hole from the valence-band top, which frees 0.57 eV. The atoms then move, by 2.8 amu^½ Å in mass-weighted distance, and give 0.25 eV to phonons, so the emission peaks at 0.32 eV. Of that relaxation, 0.03 eV is the correction for the cell's size, mostly for the ions' polarisation beyond it. The motion and its forces are only those within the cell. By the forces that set off that motion, the phonons' mean energy is 19 meV, and so the Huang–Rhys factor is 13. That makes the band 0.16 eV wide at half its height in the cold, and 0.27 eV at 300 K. The two states' parabolas cross 0.10 eV up, which is the classical barrier to capture without light. Any error in HSE06's gap passes into these energies. Stiff modes rule the phonons' mean energy, so the Huang–Rhys factor is a lower bound. In our tests in GaN, this method's emission peaks were 0.15 to 0.9 eV too low.", "These further numbers aren't settled. A state at a charge of −2 isn't counted, since a carrier is too loosely held for this method to be trusted on its energy. If it is counted, then by r²SCAN's own states, at +1, 0, −1, −2 and −3, (−1/−2) lies 0.08 eV below the conduction-band bottom. A carrier in a wide orbital is counted from its band edge there, and moves with it from r²SCAN to HSE06. The energy of so spread an electron depends on the cell. At its one k-point, the perfect crystal's lowest empty level lies 0.12 eV above the conduction-band bottom.", "The charge 0 is stable by only 0.10 eV, which is within this method's error, so it may not be stable at all. Only the nearest neighbours are listed, so longer bonds may be left out.", "The remaining notes are on the crystal's structure and ground state.", "Without spin–orbit coupling, a narrow gap in r²SCAN of a compound of Sb, Te, Hg or Tl can be too wide as well as too narrow."], "on_the_method": {"known_error": "Twenty donors' levels were 0.15 eV from measured ones on average, but the seven deeper than 0.1 eV were 0.4 off and the worst 1.4; formation energies were 0.5 eV off for Schottky and Frenkel pairs, nearly all in halides, and a like calculation of neutral oxygen vacancies was 0.8 eV off."}}, "run_times": {"this_property": ["Our DFT code, r²SCAN single point (6 atoms, 72 k-points): 5 s on 4 vCPUs (AMD EPYC).", "Our DFT code, HSE06 single point with band energies (6 atoms, 128 k-points, bands at 6 k-points): 76 s on 16 vCPUs (Intel Xeon).", "Our DFT code, HSE06 single point (6 atoms, 128 k-points): 75 s on 16 vCPUs (Intel Xeon).", "Our DFT code, r²SCAN single point with band energies (6 atoms, 180 k-points, bands at 4 k-points): 7 s on 4 vCPUs (AMD EPYC).", "Our DFT code, r²SCAN DFPT Γ-point phonons, permittivity and Born charges with their ground state (6 atoms, 160 k-points, further k-points of its own for the field's response): 35 s on 16 vCPUs (AMD EPYC).", "pydefect, finite-size charge corrections, 25 runs: 1 to 4 s each on 4 vCPUs (AMD EPYC), summing to 72 s.", "Its runs, timed or not, include those on the perfect crystal, and any on an element, but not those behind its hull of competing phases."]}}